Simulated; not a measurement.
{"formula": "Hf3Ni12Zn", "space_group": "P4/mmm", "property": "Bader charges", "method": {"name": "r²SCAN, with Bader's analysis of the density", "program": "our DFT code", "known_error": "In our tests on over 100 crystals, our DFT code's and VASP's mean charges of an element differed by 0.01 e in the median, and by about 0.3 e at most, in perchlorates, where our DFT code's match a calculation with all the electrons."}, "notes": ["Sites are numbered by element in the order of the structure's list, and are given only where an element's atoms differ by 0.05 e or more.", "A Bader charge is not an oxidation state: in a salt it's usually smaller, and in an alloy it also counts how the atoms share the space.", "Our own script averages the atoms' charges, and gives any maximum of the density on a bond between two like atoms of a non-metal or metalloid to those atoms.", "Electrons between the atoms, as in an electride, count as an atom's unless the density has a maximum there.", "The values leave out spin–orbit coupling.", "The remaining notes are on the crystal's structure and ground state.", "r²SCAN can give a metal moments that are too large, or that the real one lacks, and can choose the wrong order."], "caution": "The crystal's structure or ground state is in some doubt; see the notes after the results.", "values": {"mean_charges_e": {"Hf": 1.59, "Ni": -0.42, "Zn": 0.31}, "charges_of_unlike_sites_e": {"Ni1": -0.54, "Ni2": -0.08, "Ni3": -0.53, "Ni4": -0.52, "Ni5": -0.34}, "mean_basin_volumes_Å3": {"Hf": 11.9, "Ni": 12.4, "Zn": 10.6}}, "structure": {"cell": {"a": 3.673, "c": 14.464}, "sites": [["Hf", "1a", 0, 0, 0], ["Hf", "2g", 0, 0, 0.2585], ["Ni", "1c", 0.5, 0.5, 0], ["Ni", "1d", 0.5, 0.5, 0.5], ["Ni", "2h", 0.5, 0.5, 0.2549], ["Ni", "4i", 0, 0.5, 0.1278], ["Ni", "4i", 0, 0.5, 0.3848], ["Zn", "1b", 0, 0, 0.5]], "relaxed_in": "r²SCAN", "starting_structure": "a calculated one from the Alexandria database"}, "ground_state": {"method": "r²SCAN", "program": "our DFT code", "energy_above_hull_meV_per_atom": 17, "magnetic_order": "ferromagnetic", "kind_of_order_is_decided_in_this_method": false}, "notes_on_the_results": {"notes": ["The remaining notes are on the crystal's structure and ground state.", "The magnetic order is undecided, since the lowest states are too close to rank with confidence."]}, "run_times": {"this_property": ["Our DFT code, r²SCAN single point with Bader charges (16 atoms, 1,296 k-points, spin-polarised): 1.8 min on 16 vCPUs (AMD EPYC)."]}}